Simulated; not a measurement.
{"formula": "Cu2CdSiSe4", "space_group": "I-42m", "property": "large polarons", "method": {"name": "r²SCAN, by Fröhlich's model and Feynman's solution of it, from the band masses, the Born charges and the vibrations at Γ", "program": "dft", "known_error": "In our tests on six simple semiconductors and halides, the electrons' coupling lay within 20% of the value that follows from measurements in five (listed by Devreese, arXiv:cond-mat/0004497) and was half of it in CuCl (whose measured phonon we took from memory), and holes, edges of d or f bands and compounds of Pb, Bi or Po weren't tested."}, "notes": ["Spin–orbit coupling is left out. Where an edge is made of the levels of Se, other than s levels, it can change that carrier's mass severalfold, and the other values change with the mass.", "Masses are in electron masses, at the polar phonons' energy from each band edge, and α is the Fröhlich coupling. The model leaves out short-range forces, which can trap a carrier whatever its α.", "The remaining notes are on the crystal's structure and ground state.", "r²SCAN puts Cu's and Ag's filled d levels too high, so such a compound's gap is typically 0.6 to 1.1 eV too narrow, and can close."], "caution": "Some of these results are doubtful; see the notes after them.", "structure": {"cell": {"a": 5.733, "c": 10.897}, "sites": [["Cu", "4d", 0, 0.5, 0.25], ["Cd", "2a", 0, 0, 0], ["Si", "2b", 0, 0, 0.5], ["Se", "8i", 0.2229, 0.2229, 0.3687]], "relaxed_in": "r²SCAN", "starting_structure": "a calculated one from the Alexandria database"}, "values": {"electron_frohlich_coupling": 0.23, "electron_polaron_binding_meV": 5.6, "electron_polaron_mass_m_e": 0.12, "hole_frohlich_coupling": 0.572, "hole_polaron_binding_meV": 14, "hole_polaron_mass_m_e": 0.86, "mean_longitudinal_polar_phonon_meV": 24}, "ground_state": {"method": "r²SCAN", "program": "dft", "energy_above_hull_meV_per_atom": 0, "magnetic_order": "none"}, "notes_on_the_results": {"notes": ["ε∞ is 8.51 and ε₀ is 11.2, and 1/ε∞ − 1/ε₀, as a mean over directions, is 0.0280. The longitudinal polar modes that screen most lie between 12 and 51 meV. One mean stands for them only roughly.", "Electrons, at Γ: the conductivity mass is 0.11, and α uses ⟨√m⟩² = 0.11. Summed over the polar modes, α is 0.23, and with a mean phonon of 24 meV the length √(ħ/2mω) is 38.0 Å. The polaron is bound by 5.6 meV, and its mass is 0.12.", "Holes, at Γ: the conductivity mass is 0.77, and α uses ⟨√m⟩² = 0.68, over 2 bands. Summed over the polar modes, α is 0.57, and with a mean phonon of 24 meV the length √(ħ/2mω) is 15.2 Å. The polaron is bound by 14.0 meV, and its mass is 0.86. With the band's anisotropy, the coupling adds to the polaron's mass, to first order, as α = 0.64 would in a round band. By direction and band, the masses run from about 0.12 to 3.6 or more, so one mass stands for them only roughly.", "Each band within 0.12 eV of an edge is calculated out to 0.4 Å⁻¹ from it, and interpolated smoothly between the calculated directions. The conductivity mass is from the carriers' mean squared speed in those bands, by Boltzmann's weights. Their kT is set to two fifths of the phonons' energy, so that a parabolic band's current would be carried at that energy.", "For the coupling and the range of masses, a band is taken as a parabola in each direction, which understates α and the polaron's mass where it flattens further out. Where it doesn't reach the phonons' energy, the parabola is fitted where it comes nearest to that, and is rough. In the coupling, a split-off band counts by its Boltzmann factor at 300 K, or is left out if it's over 0.04 eV away and flat in some direction. A polaron's mass is the conductivity mass times the factor that Feynman's whole solution gives for the ellipsoid that best fits its band.", "With so narrow a calculated gap, ε∞ and a light band's mass can be far off, and the polarons' values with them."]}, "run_times": {"this_property": ["r²SCAN DFPT Γ-point phonons, permittivity and Born charges with their ground state (8 atoms, 200 k-points, further k-points of its own for the field's response): 71 s on 16 vCPUs (AMD EPYC).", "r²SCAN single point with band energies (8 atoms, 147 k-points, bands at 49 k-points): 18 s on 4 vCPUs (AMD EPYC).", "Together these used 20 vCPU-minutes."]}}